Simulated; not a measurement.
{"formula": "Gd2Fe17C3", "space_group": "R-3m", "property": "magnetic ground state among collinear orders", "method": {"name": "r²SCAN", "program": "dft", "known_error": "On metals of V to Ni other than oxides and halides in our tests, it told rightly whether a magnet has a net moment or is an antiferromagnet in 82 of 96, made strong magnets' net moments 14% too large on average, and gave moments to 13 of 22 that have no magnetic order. Its competing phases and elements may have used any of our builds. Put on one zero, their energies agreed within 0.13 meV per atom in nine of ten, but about one magnetic run in fifty ended in another state."}, "notes": ["The moments are spins alone, and a site's is that within a sphere whose radius is about 0.4 of its atom's shortest bond.", "A label such as Fe1 counts that element's sites, in the structure's order.", "The polarisation is averaged over about 0.1 eV.", "Moments that are too large can reverse the polarisation's sign, as they do in iron.", "r²SCAN puts the magnetic metals Cr, Fe and Co too low in energy beside many of their compounds, so one that has been made can seem unstable, most of all where that element is among its competing phases.", "In our tests r²SCAN made most magnetic metals' net moments too large, a few by over half. A weak moment can be several times too large, and even a large one may not be real."], "caution": "Some of these results are doubtful; see the notes after them.", "structure": {"cell": {"a": 8.737, "c": 12.545}, "sites": [["Gd", "6c", 0, 0, 0.3415], ["Fe", "6c", 0, 0, 0.0958], ["Fe", "9d", 0.5, 0, 0.5], ["Fe", "18f", 0.2835, 0, 0], ["Fe", "18h", 0.1623, 0.8377, 0.1795], ["C", "9e", 0.5, 0, 0]], "relaxed_in": "r²SCAN", "starting_structure": "a calculated one from the Materials Project"}, "values": {"magnetic_order": "ferrimagnetic", "kind_of_order_is_decided_in_this_method": true, "net_moment_μB_per_formula_unit": 27.7, "magnetisation_T": 1.17, "site_moments_μB": {"Gd": -7.07, "Fe1": 3.01, "Fe2": 2.87, "Fe3": 2.34, "Fe4": 2.53, "C": -0.14}, "spin_polarisation_at_fermi_level_percent": 28, "list_of_orders": [{"order": "the ground state's order (spins opposed in none of the Fe1–Fe1 pairs at 2.40 Å, none of the Fe2–Fe3 pairs at 2.46 Å, none of the Fe2–Fe4 pairs at 2.50 Å and all of the Fe1–Gd pairs at 3.08 Å)", "energy_meV_per_magnetic_atom": -30}, {"order": "parallel spins", "energy_meV_per_magnetic_atom": 0}, {"order": "spins opposed in all of the Fe1–Fe1 pairs at 2.40 Å, none of the Fe2–Fe3 pairs at 2.46 Å, none of the Fe2–Fe4 pairs at 2.50 Å and none of the Fe1–Gd pairs at 3.08 Å", "energy_meV_per_magnetic_atom": 63}]}, "ground_state": {"method": "r²SCAN", "program": "dft", "energy_above_hull_meV_per_atom": 37}, "notes_on_the_results": {"notes": ["By their coarse meshes of k-points, the list's energies can be several meV off.", "Spins are parallel out to 2.75 Å, and opposed in all of the Fe1–Gd pairs at 3.08 Å and in all of the Fe3–Gd pairs at 3.15 Å.", "This is the lowest state found from 90 collinear starts. The list's distances and energies, per Gd or Fe atom, are from rougher runs with fewer k-points, on the structure relaxed from parallel spins. With the full k-points, and relaxed only where that promised a gain, this state lies 30 meV per Gd or Fe atom below parallel spins. Relaxing this order promised next to no gain, so its structure is the one to which the parallel start relaxed. The list leaves out further states, from +77 up."]}}